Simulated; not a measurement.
{"formula": "YHf2NiCu2Al3", "space_group": "Amm2", "property": "plasma frequency and Fermi velocity", "method": {"name": "r²SCAN", "program": "The DFT code and BoltzTraP2 26.3.1", "known_error": "In our tests on 28 metals, its plasma frequencies missed the measured ones by 13% in the median and were mostly too high, most of all in the magnets Fe and FeSn, at 1.7 and 2.6 times the measured."}, "notes": ["BoltzTraP2 interpolated the bands from 225 irreducible k-points. The sums over the Fermi surface are at 300 K, without spin–orbit coupling. The plasma frequency is Drude's, unscreened. All electrons are taken to have one mean free path λ, which isn't calculated. Correlations that make electrons heavier are left out."], "structure": {"cell": {"a": 4.025, "b": 11.439, "c": 6.544}, "sites": [["Y", "2a", 0, 0, 0], ["Hf", "4d", 0, 0.2045, 0.3844], ["Ni", "2a", 0, 0, 0.5709], ["Cu", "4e", 0.5, 0.1724, 0.09], ["Al", "2b", 0.5, 0, 0.3497], ["Al", "4e", 0.5, 0.1223, 0.7032]], "relaxed_in": "r²SCAN", "starting_structure": "a calculated one from the Open Quantum Materials Database"}, "values": {"plasma_frequency_eV": 3.18, "rms_fermi_velocity_1e5_m_per_s": 3.37, "resistivity_times_mean_free_path_1e-16_ohm_m2": 17.4, "lowest_plasma_frequency_eV": 2.81, "highest_plasma_frequency_eV": 3.66, "resistivity_times_mean_free_path_along_best_axis_1e-16_ohm_m2": 13.1, "resistivity_times_mean_free_path_along_worst_axis_1e-16_ohm_m2": 21.1}, "ground_state": {"method": "r²SCAN", "program": "dft", "energy_above_hull_meV_per_atom": 40, "magnetic_order": "none"}, "notes_on_the_results": {"notes": ["The plasma frequency is 3.66 eV along a, 3.00 along b and 2.81 along c, with a root mean square of 3.18. On their own k-mesh, these sums have 0.57 states per eV and atom at the Fermi level.", "The resistivity times λ is 13.1 × 10⁻¹⁶ Ω m² along a, 20.5 along b and 21.1 along c, with a harmonic mean of 17.4."]}, "run_times": {"this_property": ["r²SCAN single point with band energies (9 atoms, 300 k-points, bands at 92 k-points): 38 s on 4 vCPUs (AMD EPYC).", "r²SCAN single point with band energies, 2 runs (9 atoms, 300 k-points): 16 s (bands at 225 k-points) and 26 s (bands at 320 k-points) on 16 vCPUs (AMD EPYC).", "BoltzTraP2, band interpolation and Boltzmann transport, 2 runs (9 atoms, 6 bands): 3 s (92 irreducible k-points) and 3 s (225 irreducible k-points) on 4 vCPUs (AMD EPYC).", "Together these used 14 vCPU-minutes."]}}